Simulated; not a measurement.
{"what": "Modifying a surface, as before an etch: H replaced by Cl, on Si₀.₅Ge₀.₅(100)-(2×1), with one H on each dimer atom", "coverage": "2 exchanges in the cell, which is 1.6 per nm², or 1/4 for each (1×1) cell of the unreconstructed face", "series": "The coverage changes, through 1, 2, 4, 6 and 8 in the cell.", "method": "Plane-wave PAW DFT in our DFT code, with a smooth cutoff centred on 570 eV, a Γ-centred 3×3 mesh, a dipole correction, and Gaussian smearing of 0.02 eV, extrapolated to zero. Slabs and gases were relaxed in r²SCAN+rVV10. RPBE, rev-vdW-DF2 and HSE06 are single points on the r²SCAN+rVV10 structures and lattice, and of those only rev-vdW-DF2 has dispersion. The cell keeps the untreated lattice, so a modified layer can be strained. Energies have no zero-point, thermal or spin–orbit terms, and none is a barrier. Each slab's energy had a search for lower electronic states, spin-polarised ones included (a lighter one in HSE06). Each gas is the lowest of a few shapes, in each functional's own lowest spin, which needn't be the measured ground state.", "starting_surface": "Ge₂₈H₂₄Si₂₈, over 122.5 Å². The slab was cut from the bulk crystal, with 7 atomic layers and an H-capped back. The lowest 2 layers and their H are held. The alloy is one random arrangement, with each layer half Ge and every dimer Si–Ge, whereas Ge gathers at a real face.", "search": "Basin hopping with short anneals, on the learned potentials PET-MAD-XS and PET-MAD-S (1.6), which have no spin, tried 5,221 structures, with the added atoms on the surface, in its bonds and beneath it. The lowest structures with other added elements were also tried here, first on a learned potential. The surface's own atoms could move, but none was added or lost beyond the exchange, which fixes only the net composition. A structure didn't count if a molecule had come off (but for a hydride that hydrogen bonds hold), if two like added atoms had bonded, if one lay among the held atoms, or if it stood over 6 Å above the starting top. Nor did a plain overlayer beneath which Si and Ge had changed places, though in r²SCAN+rVV10 two such exchanges together lowered the bare face's mean reaction energies with H, F, Cl and Br by 1 to 14% (0.06 to 0.77 eV a cell). DFT calculated 9 of them and relaxed 7, with PET-MAD-S choosing the optimiser's steps. The lowest in this cell needn't be the real surface's form, nor one that it can reach.", "known_errors": "This kind's check against measurements passed for structures, and missed for energies and levels. In r²SCAN+rVV10, 25 bond lengths of adatoms on metals, Si and Ge were off by a mean 1.3% (0.03 Å), and the commonest site was right in all 30 layers, though for I on Ni(100) the lowest structure was a rebuilt one, and not the measured overlayer. It overbound H, O, Cl and I on metals by a mean 12% of the bond to the free atom (0.41 eV in 14 cases, against a mark of 8%), and by 28% in the four with a halogen. On those 14, rev-vdW-DF2 erred by 12% and RPBE by 5%. They take the lowest calculated coverage, which can be below the measured one. In r²SCAN+rVV10, eight changes of a work function, ionisation energy or electron affinity were off by a mean 38% (0.51 eV, against a mark of 25%), and 11 of 12 measured signs were right. The largest error was 87% (2.6 eV), for O on diamond, where the search found a rebuilt layer that the real surface needn't have. No binding energy was checked on a semiconductor. Against nine measured enthalpies of reactions among main-group gases, the bare electronic energies were off by a mean 2% (0.16 eV) in r²SCAN+rVV10, 8% in RPBE, 5% in rev-vdW-DF2 and 2% in HSE06. Against four of tungsten's fluorides, which also lack spin–orbit coupling, r²SCAN+rVV10 overbound by a mean 7% (0.9 eV). Removal energies haven't been checked against measurements, and aren't etch rates. They can jump by several eV between coverages, with how well the hole heals. Of about 1,600 whose remaining atoms another calculation also reached, a fifth were over 10% lower with the rest in its lowest known form. RPBE's removal energies can be far below the others'. In one test each on Si, TiN and HfO₂, relaxing the slabs in RPBE at its own volume raised them by 1, 5 and 19% (up to 0.65 eV), which closed under a fifth of that difference. A second search, twice as hard and from another seed, ended over 0.05 eV a cell above or below the first in 3 of 78 plain overlayers, and in 33 of 76 rebuilt layers. Those 33 differed by a median 3% of the mean reaction energy (0.04 eV), and four by over 10%. On the same structures and one k-point, VASP differed from our DFT code by a mean 0.7% in both 173 reaction energies (0.01 eV) and 100 removal energies (0.03 eV).", "lowest_structure_in_r²SCAN+rVV10": "The added atoms lie on the surface, and break none of its back bonds.", "reaction_energies_eV (negative is downhill)": [{"reaction": "H(surface) + HCl(g) → Cl(surface) + H₂(g)", "mean_from_the_starting_surface": {"r²SCAN+rVV10": -0.86, "RPBE": -0.66, "rev-vdW-DF2": -0.86, "HSE06": -0.67}, "methods_on_its_sign": "they agree", "mean_from_1_to_2_in_the_cell": {"r²SCAN+rVV10": -0.85, "RPBE": -0.66, "rev-vdW-DF2": -0.85, "HSE06": -0.66}}, {"reaction": "H(surface) + 1/2 Cl₂(g) → Cl(surface) + 1/2 H₂(g)", "mean_from_the_starting_surface": {"r²SCAN+rVV10": -1.82, "RPBE": -1.57, "rev-vdW-DF2": -1.72, "HSE06": -1.65}, "methods_on_its_sign": "they agree"}], "taking_off_an_atom": {"about": "The energy to take one atom of the surface into the gas, alone or with ligands from within 5 Å. PET-MAD-S ranked up to 12 unlike atoms that have enough within that reach, mostly with only their own and the nearest others, and DFT relaxed what the easiest of those left behind. That had no further search, so each value is an upper bound on its reaction's energy in this cell. A lone atom was taken from a modified site. Bonds and moves are net changes, since a like atom can drop into the hole. Only these products were tried.", "from_this_surface": [{"leaves_as": "SiCl(g)", "its_unpaired_electrons_in_r²SCAN+rVV10": 1, "energy_eV": {"r²SCAN+rVV10": 5.77, "RPBE": 4.53, "rev-vdW-DF2": 5.14, "HSE06": 5.54}, "methods_on_the_sign": "they agree", "bonds_cut": {"Ge–Si": 3}, "its_ligands": "It had 1 of its 1 ligand already.", "atoms_tried": 3, "largest_move_of_the_rest_Å": 1.07}], "from_the_starting_surface": [{"leaves_as": "SiH(g)", "its_unpaired_electrons_in_r²SCAN+rVV10": 1, "energy_eV": {"r²SCAN+rVV10": 6.18, "RPBE": 5.19, "rev-vdW-DF2": 5.57, "HSE06": 5.98}, "methods_on_the_sign": "they agree", "bonds_cut": {"Ge–Si": 2, "Si–Si": 1, "Si–H": 1, "Ge–H": 1}, "net_bonds_gained_by_the_rest": {"Si–H": 1}, "its_ligands": "It had 1 of its 1 ligand, but by the net change it left 1 of those behind, and took 1 from other atoms.", "atoms_tried": 10, "largest_move_of_the_rest_Å": 1.93}, {"leaves_as": "GeH(g)", "its_unpaired_electrons_in_r²SCAN+rVV10": 1, "energy_eV": {"r²SCAN+rVV10": 5.93, "RPBE": 4.78, "rev-vdW-DF2": 5.34, "HSE06": 5.79}, "methods_on_the_sign": "they agree", "bonds_cut": {"Ge–Ge": 2, "Ge–Si": 1}, "its_ligands": "It had 1 of its 1 ligand already.", "atoms_tried": 10, "largest_move_of_the_rest_Å": 1.14, "with_the_rest_in_its_lowest_known_form": {"about": "Another calculation reached a lower structure of the remaining atoms, from another starting surface on the same held atoms. Getting there from this one may take several hops, which weren't calculated.", "energy_eV": {"r²SCAN+rVV10": 5.74, "RPBE": 4.57, "rev-vdW-DF2": 5.11, "HSE06": 5.59}}}]}, "the_modified_layer": {"about": "All in r²SCAN+rVV10, as means over each group. For the surface's own atoms, two numbers are the values before and after the modification. Bonds are judged by distance. A back bond joins two of the starting surface's atoms, other than H and terminal groups, and counts as broken once it's 25% longer or another atom has gone into it. ICOHP (more negative for a stronger covalent bond, and not a bond energy) and the bond order ICOBI come from our DFT code's own, still provisional projection, and compare only between bonds of the same elements. Bader's charges are left out where their basins are in doubt. Löwdin's depend on the projection, and show only trends.", "added_atoms": [{"atoms": "2 Cl, bonded to 1 Si", "height_over_those_Å": 1.93, "Bader_charge_e": -0.78, "Löwdin_charge_e": -0.24, "Cl–Si": {"length_Å": 2.079, "ICOHP_eV": -6.98, "ICOBI": 0.88}}], "lowest_and_highest_added_atom_over_the_starting_top_Å": [0.39, 0.43], "mean_distance_to_the_nearest_like_added_atom_Å": {"Cl": 7.74}, "the_surface's_atoms": [{"atoms": "2 Si, bonded to 1 Cl of the added atoms", "rise_Å": -0.04, "Bader_charge_e": [0.91, 0.89], "change_of_Löwdin_charge_e": 0.21, "back_bonds_an_atom": {"before": 3.0, "kept": 3.0}, "kept_back_bonds": {"to": "Ge, Si", "length_Å": [2.4, 2.401], "ICOHP_eV": [-5.32, -5.31], "ICOBI": [0.923, 0.886]}}], "broken_back_bonds_in_the_cell": 0}, "levels_eV": {"about": "The edges are the highest filled and lowest empty levels on the mesh, from the vacuum over the top face. The whole slab's are often states of its untreated back. They are a thin slab's, which may be surface states, and aren't the bulk's ionisation energy or electron affinity.", "edges": {"r²SCAN+rVV10": {"before": {"whole_slab": [-5.04, -3.58]}, "after": {"whole_slab": [-5.4, -3.96]}}, "HSE06": {"before": {"whole_slab": [-5.24, -3.4]}, "after": {"whole_slab": [-5.63, -3.81]}}}, "rise_of_the_vacuum_level_over_the_held_atoms'_potential": {"r²SCAN+rVV10": 0.36, "RPBE": 0.35, "rev-vdW-DF2": 0.35, "HSE06": 0.39}}, "other_structures": {"others_that_r²SCAN+rVV10_relaxed_to_within_0.01_to_0.2_eV_a_cell": 2, "some_with_other_sites_or_bonds (which needn't be the next lowest)": [{"r²SCAN+rVV10_energy_above_this_one_eV_a_cell": 0.19, "added_atoms": "1 Cl bonded to 1 Ge; 1 Cl bonded to 1 Si. Broken bonds of the surface's own: 0."}, {"r²SCAN+rVV10_energy_above_this_one_eV_a_cell": 0.85, "added_atoms": "2 Cl bonded to 1 Si. Broken bonds of the surface's own: 1."}]}, "structure": {"about": "Relaxed in r²SCAN+rVV10, in Cartesian Å, and without its 53 deepest atoms.", "cell": [[11.067, 0.0, 0.0], [0.0, 11.067, 0.0], [0.0, 0.0, 30.0]], "added": ["Cl 11.02 5.50 13.04", "Cl 5.50 10.93 13.00"], "others": ["H 8.19 2.97 12.60", "H 2.85 2.50 12.59", "H 2.67 8.53 12.57", "H 8.40 8.13 12.56", "H 5.72 5.49 12.51", "H 0.16 11.00 12.47", "Ge 7.78 3.33 11.17", "Ge 3.25 2.19 11.15", "Ge 2.27 8.88 11.13", "Ge 8.79 7.79 11.12", "Si 6.06 5.08 11.12", "Si 10.52 6.06 11.10", "Si 0.51 10.59 11.08", "Si 4.99 0.46 11.07", "Ge 4.23 4.08 9.95", "Ge 6.84 1.45 9.92", "Ge 1.30 7.00 9.92", "Si 9.78 9.61 9.91", "Si 6.99 6.84 9.85", "Ge 9.63 4.23 9.84", "Si 4.07 9.77 9.83", "Si 1.46 1.29 9.83", "Si 5.54 8.30 8.64", "Ge 8.34 11.06 8.63", "Ge 2.73 5.49 8.61"]}, "run_times": ["r²SCAN+rVV10 relaxation of the starting surface in our DFT code, with other functionals' single points (80 atoms): 508 s on 16 vCPUs (AMD EPYC).", "r²SCAN+rVV10 relaxations of a gas in our DFT code, with other functionals' single points, 6 runs (2 atoms): 29 to 682 s each on 8 vCPUs (AMD EPYC).", "relaxations with the treatment undone, on the learned potential PET-MAD-S (1.6): 144 s on 16 vCPUs (AMD EPYC).", "r²SCAN+rVV10 relaxations of the surfaces that products leave behind, in our DFT code, with other functionals' single points, 3 runs (78 atoms): 1,415 to 5,459 s each on 16 vCPUs (AMD EPYC).", "HSE06 single points in our DFT code, from r²SCAN+rVV10's states, 2 runs (80 atoms): 75 to 94 s each on one H200.", "HSE06 single points in our DFT code, from r²SCAN+rVV10's states (78 atoms): 52 s on one H100.", "basin hopping on the learned potentials PET-MAD-XS and PET-MAD-S (1.6), 2 runs (80 atoms): 947 to 1,124 s each on 16 vCPUs (AMD EPYC).", "r²SCAN+rVV10 relaxations of a coverage's candidates in our DFT code, with other functionals' single points (80 atoms): 1,730 s on 16 vCPUs (AMD EPYC).", "relaxations with a learned potential, and not DFT (80 atoms): 1 s on one shared H100.", "a look for atoms to remove, on the learned potential PET-MAD-S (1.6): 37 s on 16 vCPUs (AMD EPYC 9755)."]}